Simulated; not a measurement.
{"property": "formation energy and charge levels of a defect in a 2D semiconductor or insulator", "host": "monolayer HfSe₂ (1T)", "formula": "HfSe2", "defect": "an interstitial of O inside the layer", "symbol": "O_i", "series": ["Interstitials in monolayer HfSe₂, with what is put in changing", "Monolayers with O as an interstitial, with the host changing"], "method": "Plane-wave PAW DFT in our DFT code, on a free-standing monolayer that repeats only in its plane, with no symmetry and no vibrations. r²SCAN+rVV10 made 78 rough relaxations in a cell of 36 sites at one k-point, from different sites, remade bonds, random moves and net spins, and from the lowest neutral shapes among 120 relaxations in a learned potential. The search had no starts from the learned potential PET-MAD. In 3,051 other cases its starts gave a neutral form over 0.1 eV (4% of a typical gap) below the other first starts' in 1.0%, and such a form of another defect in 2.4%. That test covered only neutral states. r²SCAN+rVV10 relaxed the lowest few at each charge in the main cell of 108 sites at Γ, and HSE06, which has no dispersion here, relaxed the lowest few of those, and each charge's shape at the next. r²SCAN+rVV10 also tried HSE06's lowest. rev-vdW-DF2 relaxed only r²SCAN+rVV10's lowest, or failing that HSE06's. Each of these three functionals has its own lattice, which is held. Forces were brought under 0.025 eV/Å. The charges from −2 to +2 were tried. The screened hybrid is a single point on HSE06's structure. It is r²SCAN with a share of exact exchange that follows the sheet's calculated screening, from 8% at short range to 100% at long range. Spin–orbit coupling is only in the values that name it, which are single points with any moment along the normal. Each listed charge's lowest state in the main cell was tested by our DFT code's search for lower electronic states. A charged cell is corrected to a lone defect by our own form of the dielectric-slab correction (after Komsa and others, Phys. Rev. X 4, 031044), with r²SCAN+rVV10's static polarisabilities and the far atoms' potentials.", "lab_check_and_known_error": "This kind missed its lab check for levels, sites and ionisation energies, and passed it for the type of doping. The levels were measured by tunnelling in Mo and W dichalcogenides on substrates, while these sheets are free, and are themselves uncertain by 0.1 to 0.35 eV. With spin–orbit shifts added, HSE06's one-electron levels missed 21 measured depths by 0.30 eV on average (14% of the gap, against a mark of 10%), mostly by being shallower, and ordered 87% of clearly different pairs rightly. Its charge transition levels missed 12 by 0.29 eV (15%), the screened hybrid's by 0.27 (14%), and both ordered only 55% rightly. HSE06 had the measured type of doping in 24 of 26 cases, and the site, shape or spin in 10 of 14, some of them measured on thicker crystals, and two hosts' ionisation energies missed by 3% on average. Before doubtful measurements were set aside those were 25 of 29, 10 of 15 and, for three hosts, 6%. No formation energy was checked against a measurement. In r²SCAN+rVV10, and mostly in Mo and W dichalcogenides, a cell about twice as large moved formation energies and levels by 0.02 eV on average (under 1% of the mean energy or gap), though a shallow carrier's can move by 0.2. In that functional VASP repeated 49 formation energies to 0.02 eV on average (0.7% of their mean size), and 99 levels to under 0.01 eV (0.3% of the gap). In 59 cases from across this kind, a search with three times the starts found an HSE06 state that was over 0.1 eV lower (4% of a typical gap) at 10 of 195 charges, by up to 0.85 eV, though at none in a Mo or W dichalcogenide.", "definitions": "A defect counts as named while its guests stay near their sites and no other atom leaves its own by most of a bond. Other defects of the same atoms, such as swaps, weren't searched in full. Charge transition levels are thermodynamic, between the lowest shapes and spins found at each charge, and include the weakly screened energy of charging a sheet in vacuum. Of the band gaps, only the screened hybrid's and G₀W₀'s have that energy too, so a level just beyond another method's edge (a negative depth) can be inside a free sheet's gap. The screened hybrid's depths can be a few tenths of an eV too large, as its gap is mostly wider than G₀W₀'s and lacks spin–orbit coupling. A substrate or a dielectric would narrow the gap, and make donors and acceptors shallower. A carrier spreads over the cell if its mean weight on the outer half of the atoms is over 60% of that on all. A charge that is only such a carrier isn't counted, and a method that doesn't hold a charge has no value for its levels. A defect that is positive at mid-gap acts as a donor, and one that is negative as an acceptor, while a neutral one may still be a deep trap. There two charges are given where a level lies within 0.1 eV, and a neutral defect's spread carrier counts as given up. The screening length is 2π times the in-plane polarisability. One-electron levels are Kohn–Sham eigenvalues above that method's valence band, aligned by the far atoms with no charge correction. They're among the ten bands on either side of the last filled one, less those that spread over the cell. Without spin or spin–orbit coupling each holds two electrons. HSE06's solid reservoirs have r²SCAN+rVV10's cells, which are scaled to its own minimum unless they hold layers, chains or molecules. In a limit that is rich in one of the host's elements, the monolayer sets the other's, and no further compound is considered. A method in which the monolayer is unstable against its elements has no such limits. Heights count from the bent sheet, and nearest atoms are in Å from the defect's middle, with z along the normal. Moments are Hirshfeld's. A small v is a vacancy.", "notes": ["In HSE06 and r²SCAN+rVV10 neutral O_i is metastable, since the same atoms are lower as another defect, which is described at the end. No barrier between them was calculated, and no other neutral value is of that form.", "At the charge +1, HSE06 didn't hold a further hole at the defect."], "host_values": {"lattice_constants_Å": {"HSE06": [3.771], "r²SCAN+rVV10": [3.755], "rev-vdW-DF2": [3.75]}, "bonds_in_HSE06_Å": {"Hf–Se": [2.68]}, "band_gap_eV": {"HSE06": 1.36, "screened hybrid": 2.06, "r²SCAN+rVV10": 0.95, "rev-vdW-DF2": 0.57, "r²SCAN+rVV10 with spin–orbit coupling": 0.78, "G₀W₀ from r²SCAN, on HSE06's structure": 2.03}, "valence_band_from_the_vacuum_eV": {"HSE06": -6.14, "screened hybrid": -6.49, "r²SCAN+rVV10": -5.9, "rev-vdW-DF2": -5.69, "r²SCAN+rVV10 with spin–orbit coupling": -5.71}, "static_screening_length_in_r²SCAN+rVV10_Å": 133.8, "formation_energy_eV_per_formula_unit": {"HSE06": -4.65, "r²SCAN+rVV10": -4.4, "rev-vdW-DF2": -3.82}}, "formation_energy_when_neutral_eV": {"caution": "Some of these results are doubtful; see the notes after them.", "from O₂ gas": {"HSE06": -0.96, "r²SCAN+rVV10": -1.23, "rev-vdW-DF2": -1.41}, "notes_on_the_results": {"caution": ["At the charge 0 the same atoms were 0.7 eV lower as another defect, in HSE06, which isn't counted."]}}, "energy_released_as_the_free_neutral_atom_joins_the_sheet_eV": {"HSE06": 3.68, "r²SCAN+rVV10": 4.06, "rev-vdW-DF2": 4.5}, "agreement_of_the_methods": "HSE06, r²SCAN+rVV10 and rev-vdW-DF2 agree on the sign of the formation energy from the elements, and span 0.45 eV, or 32% of the largest. HSE06, screened hybrid, r²SCAN+rVV10 and rev-vdW-DF2 disagree on its charge at mid-gap, though a level lies close to there. From the vacuum, the 4 functionals' (+2/0) levels span 0.13 eV, or 10% of HSE06's gap. From the vacuum, the 4 functionals' (0/-1) levels span 0.52 eV, or 38% of HSE06's gap. From the vacuum, the 4 functionals' (-1/-2) levels span 0.44 eV, or 32% of HSE06's gap. From the vacuum, the 4 functionals' (0/-2) levels span 0.07 eV, or 5% of HSE06's gap.", "states": [{"charge": 2, "method": "HSE06", "net_spin_μB": 0, "structure": "One Se lies 0.39 Å outwards and 1.13 Å sideways from a site of Se, with 1 Se at 2.37 Å and 2 Hf at 2.68 and 2.89 Å. From it, that site's other neighbours are 1 Hf at 4.02 Å. One O lies 1.70 Å inwards and 1.10 Å sideways from a site of Se, with 1 Se at 1.90 Å and 2 Hf at 2.06 Å. Of the host's atoms, these have drawn apart: Hf–Se from 2.68 to 3.32 Å. The sheet bends by 0.2 Å across the cell.", "Bader_charges_e": ["Se -0.46", "O -1.22"], "charge_correction_eV": 1.79, "nearest_atoms": ["Se -1.05 0.17 1.88", "O 1.05 -0.17 -0.16", "Se 2.09 -0.87 -1.58", "Hf -0.08 -1.88 0.09", "Hf 2.13 1.59 -0.13", "Se -3.41 0.16 1.64", "Hf -1.87 1.49 -0.30", "Se 0.11 2.51 -1.66", "Se 3.79 0.38 1.54", "Se -1.84 -0.83 -1.64", "Se 1.90 -2.88 1.59", "Se -1.94 -3.08 1.54", "Hf 3.98 -1.93 0.18", "Se -1.86 3.59 1.37", "Se 1.91 3.57 1.48", "Hf -3.74 -2.01 -0.13"]}, {"charge": 0, "method": "HSE06", "net_spin_μB": 0, "structure": "One O lies 0.56 Å from the sheet's middle plane, with 1 Se at 1.87 Å and 3 Hf at 2.18 and 2.25 (×2) Å. Of the host's atoms, these have drawn apart: Hf–Se from 2.68 to 3.84 Å. The sheet bends by 0.2 Å across the cell.", "Bader_charges_e": ["O -1.26"], "nearest_atoms": ["O 0.00 0.00 0.61", "Se -0.76 -0.43 2.26", "Hf 1.70 0.98 -0.34", "Hf -0.29 -2.20 0.23", "Hf -2.05 0.85 0.23", "Se 1.57 -1.35 -1.63", "Se -0.38 2.04 -1.64", "Se -2.18 -1.26 -1.39", "Se 3.42 -0.09 1.41", "Se 1.64 3.01 1.41", "Se 1.65 -3.36 1.62", "Se -2.09 3.12 1.61"], "next_states_found": [{"higher_by_eV": {"HSE06": 0.86}, "net_spin_μB": 2, "structure": "One O lies 1.06 Å from the sheet's middle plane, in line with a site of Se on the sheet's far side along the normal, with 3 Hf at 2.07 Å. Of the host's atoms, these have drawn together: Hf–Hf from 3.77 to 3.32 Å (×3). The sheet bends by 0.4 Å across the cell."}]}, {"charge": -1, "method": "HSE06", "net_spin_μB": 1, "structure": "One O lies 1.05 Å from the sheet's middle plane, in line with a site of Se on the sheet's far side along the normal, with 3 Hf at 2.07 Å. Of the host's atoms, these have drawn together: Hf–Hf from 3.77 to 3.32 Å (×3). The sheet bends by 0.3 Å across the cell.", "Bader_charges_e": ["O -1.30"], "holes_spread_over_the_cell": 1, "charge_correction_eV": 0.48, "nearest_atoms": ["O 0.00 0.00 -1.34", "Hf 1.66 0.96 -0.57", "Hf 0.00 -1.92 -0.56", "Hf -1.66 0.96 -0.56", "Se 2.28 -1.32 -1.96", "Se -2.29 -1.31 -1.95", "Se -0.02 2.64 -1.96", "Se 0.00 0.00 1.40"]}, {"charge": -2, "method": "HSE06", "net_spin_μB": 0, "structure": "One O lies 1.04 Å from the sheet's middle plane, in line with a site of Se on the sheet's far side along the normal, with 3 Hf at 2.06 Å. Of the host's atoms, these have drawn together: Hf–Hf from 3.77 to 3.32 Å (×3). The sheet bends by 0.4 Å across the cell.", "Bader_charges_e": ["O -1.30"], "charge_correction_eV": 1.78, "nearest_atoms": ["O 0.00 0.00 -1.33", "Hf 0.00 -1.92 -0.56", "Hf -1.66 0.96 -0.57", "Hf 1.66 0.96 -0.56", "Se 2.28 -1.32 -1.97", "Se 0.00 2.63 -1.97", "Se -2.28 -1.32 -1.97", "Se 0.00 0.00 1.40"]}], "the_same_neutral_atoms_as_another_defect": {"lower_by_eV": {"HSE06": 0.74, "r²SCAN+rVV10": 0.68}, "method": "HSE06", "net_spin_μB": 0, "structure": "One Se lies 1.26 Å beyond the sheet's outer plane of atoms, bridging two atoms, with 1 Se at 2.33 Å and 1 Hf at 2.62 Å. One O lies 0.96 Å inwards and 0.17 Å sideways from a site of Se, with 3 Hf at 2.06, 2.08 and 2.13 Å."}, "run_times": ["r²SCAN+rVV10 single point in our DFT code (36 atoms): 17 s on 4 vCPUs (AMD EPYC).", "r²SCAN+rVV10 rough relaxations of the search, up to eight in turn, in our DFT code, 17 runs (37 atoms): 124 to 2,639 s each on 4 vCPUs (AMD EPYC 9755).", "relaxations with a learned potential, and not DFT (37 atoms): 3 s on one shared H100.", "r²SCAN+rVV10 single point in our DFT code, 6 runs (108 to 109 atoms): 94 to 358 s each on 16 vCPUs (AMD EPYC, AMD EPYC 9755).", "r²SCAN+rVV10 relaxation in our DFT code, 7 runs (109 atoms): 304 to 727 s each on 16 vCPUs (AMD EPYC 9755).", "r²SCAN+rVV10 relaxation in our DFT code, in which at least one calculation stopped for want of memory (109 atoms): 768 s on 16 vCPUs (AMD EPYC 9755).", "r²SCAN+rVV10 relaxation in our DFT code (109 atoms): 20 s on one H100.", "HSE06 single point in our DFT code (108 atoms): 19 s on one H100.", "HSE06 relaxation in our DFT code, 12 runs (109 atoms): 19 to 97 s each on one H100.", "r²SCAN+rVV10 search for a lower electronic state in our DFT code, in which at least one calculation stopped for want of memory, 2 runs (109 atoms): 736 to 763 s each on 16 vCPUs (AMD EPYC 9755).", "r²SCAN+rVV10 search for a lower electronic state in our DFT code, 2 runs (109 atoms): 20 to 28 s each on one H100.", "HSE06 search for a lower electronic state in our DFT code, 5 runs (109 atoms): 85 to 117 s each on one H100.", "r²SCAN+rVV10 search for a lower electronic state in our DFT code, 3 runs (109 atoms): 910 to 1,133 s each on 16 vCPUs (AMD EPYC 9755).", "screened hybrid single point in our DFT code (108 atoms): 45 s on one H200.", "screened hybrid single point with a search for a lower electronic state in our DFT code, 4 runs (109 atoms): 89 to 347 s each on one H100.", "rev-vdW-DF2 single point in our DFT code (108 atoms): 130 s on 16 vCPUs (AMD EPYC).", "rev-vdW-DF2 relaxation with a search for a lower electronic state in our DFT code, 4 runs (109 atoms): 262 to 697 s each on 16 vCPUs (AMD EPYC 9755).", "r²SCAN+rVV10 spin–orbit single point in our DFT code (108 atoms): 25 s on one H200.", "r²SCAN+rVV10 spin–orbit single point with a search for a lower electronic state in our DFT code, 4 runs (109 atoms): 32 to 78 s each on one H100."]}